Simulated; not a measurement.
{"formula": "LaCrAsO", "space_group": "P4/nmm", "property": "magnetocrystalline anisotropy and orbital moments", "method": {"name": "r²SCAN with spin–orbit coupling, in the projected form, by second variation, summed by tetrahedra", "program": "dft", "known_error": "On 20 ferromagnetic metals in our tests, given their measured structures and orders, it had the measured easy direction for 16 and the anisotropy constant within a factor of two for 10, but another order can reverse its sign. r²SCAN has no unique form for spins that can tilt. On 60 random magnets with small cells, in the DFT code but with smearing, older PAW data and coarser k-meshes, the spin–orbit part in its multicollinear form, which we trust less, differed from the projected form's by a median of 21%, and had the other sign for 6. In the projected form, second variation came within 10% of self-consistent runs for 56 of the 58 of those that had both."}, "notes": ["In the calculated order, spins are opposed in all of the Cr–Cr pairs at 2.88 Å and in none at 4.07 Å. The real crystal's pattern can be another.", "The anisotropy is for 0 K, and includes the dipolar energy. We haven't tested the orbital moments against measurements.", "The remaining notes are on the crystal's structure and ground state.", "r²SCAN can give a metal moments that are too large, or that the real one lacks, and can choose the wrong order."], "structure": {"origin_choice": 2, "cell": {"a": 4.075, "c": 9.104}, "sites": [["La", "2c", 0.25, 0.25, 0.3657], ["Cr", "2a", 0.75, 0.25, 0], ["As", "2c", 0.25, 0.25, 0.8348], ["O", "2b", 0.75, 0.25, 0.5]], "relaxed_in": "r²SCAN", "starting_structure": "a calculated one from the Materials Project"}, "values": {"anisotropy_constant_MJ_per_m3": 0.29, "anisotropy_energy_meV_per_magnetic_atom": 0.14, "easy_axis": "c", "direction_is_clear_of_the_k_point_error": true, "orbital_moments_μB": {"spins along c": {"Cr": -0.013}, "spins along a": {"Cr": -0.01}}}, "ground_state": {"method": "r²SCAN", "program": "dft", "energy_above_hull_meV_per_atom": 0, "magnetic_order": "antiferromagnetic"}, "notes_on_the_results": {"notes": ["Spin–orbit coupling is added to the collinear state by second variation. In r²SCAN the spin moments within atomic spheres are Cr ±3.09 μB.", "The easiest direction is c. Spins along a cost 0.135 meV per magnetic atom more, and along b, the hardest, 0.136. The barrier between the first two is K = 0.286 MJ/m³, to within about 0.032 from the k-points and how they are summed.", "In meV per magnetic atom, the energy along a less that along c is made of +0.102 from spin–orbit coupling in second variation with smearing, −0.016 from removing the smearing and +0.049 from the dipolar fields between the atoms (without a sample's shape). Half the change in each element's spin–orbit energy is La −0.032, Cr +0.024, As +0.112, O −0.001. That splits what two elements cause together equally between them, and would add up to the first part if second order were exact.", "Orbital moments are means over a site's atoms, projected on orthogonalised (Löwdin) atomic orbitals, in second variation, and positive where parallel to the atom's spin.", "The dipolar part is summed over the spin density of the run without spin–orbit coupling. It leaves out each atom's field on itself, taking an atom to be all the points that lie nearest to it. With touching spheres as the atoms, it would be +0.052 meV per magnetic atom, in place of +0.049.", "In its projected form, r²SCAN sees the spin density only along the direction that is being tested, so a tilt of the spins away from that direction has no exchange field.", "The finest k-mesh has 2,592 points. The directions' energies are summed on it by tetrahedra, which have no smearing but converge more slowly with the k-mesh. The density, the spin and orbital moments and the elements' shares have a Gaussian smearing of 0.1 eV. The PAW data and the cutoff, of 594 eV, are the defaults of the DFT code.", "The remaining notes are on the crystal's structure and ground state.", "The crystal's relaxation began in space group P2_1/m with 8 atoms in the primitive cell, and ended within 0.03 Å of the higher symmetry of space group P4/nmm."]}, "run_times": {"this_property": ["r²SCAN single point (8 atoms, 324 k-points, spin-polarised): 71 s on 8 vCPUs (Intel Xeon).", "NumPy and SciPy, dipolar sum over the spin density: 4 s on 8 vCPUs (Intel Xeon).", "r²SCAN single point with force-theorem magnetic anisotropy, continued from the converged state (8 atoms, 324 k-points, 2,592-point k-mesh for the non-self-consistent bands, spin-polarised): 11 min on 8 vCPUs (Intel Xeon).", "Together these used 98 vCPU-minutes."]}}